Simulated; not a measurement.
{"formula": "Ti5Zn4Ga", "space_group": "P4/mmm", "property": "magnetic ground state among collinear orders", "method": {"name": "r²SCAN", "program": "dft", "known_error": "On metals with no moment on V to Ni or in an f shell in our tests, it told rightly whether a magnet has a net moment or is an antiferromagnet in 4 of 7, gave moments to 7 of 18 that have no magnetic order, and made weak magnets' moments several times too large. Its competing phases and elements may have used any of our builds. Put on one zero, their energies agreed within 0.13 meV per atom in nine of ten, but about one magnetic run in fifty ended in another state."}, "notes": ["The moments are spins alone, and a site's is that within a sphere whose radius is about 0.4 of its atom's shortest bond.", "A label such as Ti1 counts that element's sites, in the structure's order.", "The polarisation is averaged over about 0.1 eV.", "r²SCAN can give a metal moments that are too large, or that the real one lacks, and can choose the wrong order."], "caution": "Some of these results are doubtful; see the notes after them.", "values": {"magnetic_order": "ferrimagnetic", "kind_of_order_is_decided_in_this_method": false, "net_moment_μB_per_formula_unit": 2.73, "magnetisation_T": 0.21, "site_moments_μB": {"Ti1": -0.77, "Ti2": 0.74, "Ti3": 0.76, "Ga": -0.03}, "spin_polarisation_at_fermi_level_percent": 2, "list_of_orders": [{"order": "the ground state's order (spins opposed in none of the Ti2–Ti3 pairs at 3.89 Å and all of the Ti1–Ti2 pairs at 3.89 Å)", "energy_meV_per_magnetic_atom": -3.9}, {"order": "spins opposed in half of the Ti2–Ti3 pairs at 3.89 Å and half of the Ti1–Ti2 pairs at 3.89 Å", "energy_meV_per_magnetic_atom": -3.4}, {"order": "spins opposed in all of the Ti2–Ti3 pairs at 3.89 Å and half of the Ti1–Ti2 pairs at 3.89 Å", "energy_meV_per_magnetic_atom": -2.9}, {"order": "parallel spins", "energy_meV_per_magnetic_atom": 0}]}, "structure": {"cell": {"a": 2.807, "c": 19.54}, "sites": [["Ti", "1a", 0, 0, 0], ["Ti", "2g", 0, 0, 0.1992], ["Ti", "2g", 0, 0, 0.398], ["Zn", "2h", 0.5, 0.5, 0.0995], ["Zn", "2h", 0.5, 0.5, 0.2986], ["Ga", "1d", 0.5, 0.5, 0.5]], "relaxed_in": "r²SCAN", "starting_structure": "a calculated one from the Alexandria database"}, "ground_state": {"method": "r²SCAN", "program": "dft", "energy_above_hull_meV_per_atom": 20}, "notes_on_the_results": {"notes": ["By their coarse meshes of k-points, the list's energies can be several meV off.", "The magnetic order is undecided, since the lowest states are too close to rank with confidence. One of them has a net moment of 0.9 μB per formula unit, and the values are for another. Spins are parallel out to 2.81 Å, and opposed in all of the Ti1–Ti2 pairs at 3.89 Å and in none of the Ti1–Ti1 pairs at 3.97 Å.", "This is the lowest state found from 31 collinear starts. The list's distances and energies, per Ti, are from rougher runs with fewer k-points, on the structure relaxed from parallel spins. With the full k-points, and relaxed only where that promised a gain, this state lies 2.4 meV per Ti below parallel spins. Relaxing this order promised next to no gain, so its structure is the one to which the parallel start relaxed. The list leaves out further states, from −2.8 up."]}}